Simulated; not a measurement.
{"formula": "TbVO4", "space_group": "I4_1/amd", "property": "the elastic constants, and the bulk, shear and Young's moduli", "method": {"name": "small strains, starting from the crystal as relaxed in vdW-DF2", "program": "VASP 6.6.1", "run_in": "vdW-DF2", "as_run": ["VASP strained the relaxed crystal, in vdW-DF2."], "in_general": "The cell is strained slightly along each independent direction, its atoms are relaxed, and the elastic constants are read from the stresses, in the ground state's own method and magnetic order. The moduli are Hill's means for a dense polycrystal at 0 K. They say how a perfect crystal gives at first, and nothing of when it yields or breaks. Our DFT code, VASP or ABINIT gives the forces and stresses, and our own scripts fit the constants to them. Outside our DFT code they also relax the atoms, and they correct VASP's stress for its cutoff.", "caveats": ["Our PAW files hold the 4f electrons of Tb in the core, as those of a trivalent ion, so its 4f moments and levels are left out unless a method treats that shell by name."]}, "notes": ["VASP strained the relaxed crystal, in vdW-DF2."], "caution": "Some of these results are doubtful; see the notes after them.", "values": {"bulk_modulus_in_GPa": 124, "shear_modulus_in_GPa": 49, "Young's_modulus_in_GPa": 129}, "structure": {"origin_choice": 2, "cell": {"a": 7.302, "c": 6.46}, "sites": [["Tb", "4a", 0, 0.75, 0.125], ["V", "4b", 0, 0.25, 0.375], ["O", "16h", 0, 0.0664, 0.2027]], "relaxed_in": "vdW-DF2", "starting_structure": "a measured one from the Crystallography Open Database"}, "notes_on_the_results": {"notes": ["Elastic constants in GPa (atoms relaxed under strains of about 1%, x along a and y in the plane of a and b): C₁₁ = 229, C₁₂ = 41.4, C₁₃ = 78.3, C₃₃ = 278, C₄₄ = 44.5, C₆₆ = 17.5.", "A polycrystal, by Hill's mean: bulk modulus 124 GPa, shear modulus 48.6 GPa, Young's modulus 129 GPa, Poisson's ratio 0.33. The crystal is so anisotropic that the mean is only a rough guide, since Reuss's and Voigt's bounds put the shear modulus between 40.1 and 57.1 GPa."]}, "run_times": {"this_calculation": ["The learned potential PET-OMat, finite-difference Hessian to precondition DFT's relaxation, 4 runs (12 atoms): 11 to 15 s each on 4 vCPUs (AMD EPYC), summing to 49 s.", "VASP, vdW-DF2 relaxation in a fixed cell for the elastic constants, 4 runs (12 atoms, 5×5×5 k-mesh): from 2.5 min (2 steps) to 4.9 min (4 steps) on 16 vCPUs, summing to 14 min.", "Together these used 3.9 vCPU-hours."]}}